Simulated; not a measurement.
{"formula": "La2PdZn2", "space_group": "C2/m", "property": "Bader charges", "method": {"name": "r²SCAN, with Bader's analysis of the density", "program": "our DFT code", "known_error": "In our tests on over 100 crystals, our DFT code's and VASP's mean charges of an element differed by 0.01 e in the median, and by about 0.3 e at most, in perchlorates, where our DFT code's match a calculation with all the electrons."}, "notes": ["Sites are numbered by element in the order of the structure's list, and are given only where an element's atoms differ by 0.05 e or more.", "A Bader charge is not an oxidation state: in a salt it's usually smaller, and in an alloy it also counts how the atoms share the space.", "Our own script averages the atoms' charges, and gives any maximum of the density on a bond between two like atoms of a non-metal or metalloid to those atoms.", "Electrons between the atoms, as in an electride, count as an atom's unless the density has a maximum there."], "values": {"mean_charges_e": {"La": 1.24, "Pd": -1.19, "Zn": -0.65}, "charges_of_unlike_sites_e": {"La1": 1.33, "La2": 1.15, "Zn1": -0.31, "Zn2": -0.98}, "mean_basin_volumes_Å3": {"La": 25.3, "Pd": 24.4, "Zn": 22.0}}, "structure": {"cell": {"a": 10.229, "b": 4.658, "c": 11.012, "beta": 114.91}, "sites": [["La", "4i", 0.0131, 0, 0.3372], ["La", "4i", 0.204, 0, 0.1164], ["Pd", "4i", 0.2717, 0, 0.6554], ["Zn", "4i", 0.3527, 0, 0.444], ["Zn", "4i", 0.4997, 0, 0.1132]], "relaxed_in": "r²SCAN", "starting_structure": "a calculated one from the Alexandria database"}, "ground_state": {"method": "r²SCAN", "program": "our DFT code", "energy_above_hull_meV_per_atom": 34, "magnetic_order": "none"}, "run_times": {"this_property": ["Our DFT code, r²SCAN single point with Bader charges (10 atoms, 450 k-points): 21 s on 16 vCPUs (AMD EPYC)."]}}